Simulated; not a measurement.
{"molecule": "i-C3F7", "what": "The cross section and rate for the ionisation of heptafluoroisopropyl radical by electrons, with its polarisability, in the gas", "formula": "C3F7", "smiles": "FC(F)(F)[C](F)C(F)(F)F", "about": "Each species is calculated as one molecule in vacuum, in its lowest form found. Molecules are chosen to fill series, and some have never been made.", "series": ["The ions of perfluorinated radicals, in the gas"], "method": {"structure": "The lowest form found of the neutral, a doublet, from starts that the learned potential OrbMol-v2 proposed. It was relaxed in ωB97X-D3(BJ), in PySCF.", "cross_section": "The binary-encounter-Bethe (BEB) model of Kim and Rudd (Phys. Rev. A 50, 3954), a formula with no fitted constant, on the binding and kinetic energies of Hartree–Fock orbitals from PySCF 2.15.1. Those are in def2-TZVP. The level with the largest share (100%) of the orbital that ωB97X-D3(BJ)'s ion lacks is moved to ωB97M-V's vertical ionisation energy, as is any that lies above that, and the others keep Hartree–Fock's energies, which are often too deep. The rates depend strongly on those levels, so they're rougher than the peak. It's the total over all the ions that a collision gives, but leaves out excitation followed by autoionisation. Orbitals of like energies are listed together.", "on_G₀W₀'s_levels": "The same sum, on ωB97X-D3(BJ)'s orbitals in that basis, with their binding energies from PySCF's G₀W₀ (density-fitted, by analytic continuation), and with no level moved. Each estimates a band of the photoelectron spectrum, without spin–orbit coupling, though beyond about 20 eV a real band often breaks up into satellites. Levels that DFT puts deeper than 40 eV only keep DFT's energies, and are marked so. A level's make-up is Löwdin's, in the free atoms' orbitals. Each spin has levels of its own, which only roughly stand for the ion's multiplets.", "dipole_and_polarisability": "ωB97M-V without its VV10 term, in PySCF, with all electrons in x2c-TZVPPall and diffuse functions. The polarisability is the electronic part alone, from the dipole in small static fields."}, "checks_against_measurements": ["On 13 measured peak cross sections of main-group molecules (etchants, CO2 and halides of Si, Ga, Ge and Sn), BEB on Hartree–Fock's levels is off by a mean of 1.54 Å² (20.6%), and it misses the limits that were set beforehand (20% in values, 50% in their differences, and 85% of those with the right sign). Its mean signed error is -9.8%, and its largest is 3.71 Å². Its differences between related molecules are 38% off, and 10 of the 11 that are clearly not zero have the right sign. On those 13, BEB on G₀W₀'s levels is off by 22.7%, and misses the limits too. On 7 more (alcohols, oxides of nitrogen and C2H2), which are too few to judge, the two are off by 12.5% and 20.6%, or 16.1% and 19.5% with a rough value for SiMe4.", "The rates, and the cross sections away from the peak, aren't checked.", "On 240 measured photoelectron bands up to 20 eV, of 50 small closed-shell molecules with no metal (matched in order), G₀W₀ is off by a mean of 0.24 eV (1.6%) and at most 1.0 eV, which passes the limit of 3% that was set beforehand. On 58 measured first bands of closed shells, many with heavy atoms, G₀W₀ is off by a mean of 0.15 eV (1.3%) and at most 0.5 eV, which passes the limit of 3% that was set beforehand. Radicals' aren't checked.", "On 16 measured polarisabilities (of hydrides, halides, three metallocenes and OsO4), ωB97M-V is off by a mean of 0.31 Å³ (3.6%), which passes the limit of 6% that was set beforehand, as do its trends. It had no case like this one, so this counts as unchecked."], "vertical_ionisation_energy_eV": {"ωB97M-V": 10.76, "PBE0-D3(BJ)": 10.92, "r²SCAN-D4": 10.75, "B2GP-PLYP-D3(BJ)": 10.91}, "Hartree–Fock_orbitals_[binding_eV,kinetic_eV,electrons]": [[13.0, 59.1, 1, "moved to the ionisation energy"], [16.2, 77.7, 2], [18.2, 81.9, 1], [18.6, 94.0, 7], [19.0, 89.6, 6], [19.8, 86.5, 3], [20.2, 84.9, 6], [20.5, 84.1, 2], [21.6, 78.9, 1], [22.5, 77.8, 2], [23.2, 75.6, 5], [23.7, 73.0, 3], [24.2, 64.2, 2], [25.6, 76.4, 2], [27.9, 74.5, 2], [29.9, 62.4, 1], [31.2, 59.7, 1], [45.3, 105.1, 8], [46.3, 100.4, 2], [48.0, 90.8, 4], [313.0, 436.3, 6], [717.6, 1013.4, 14]], "BEB_cross_section_Å²": {"12 eV": 0.046, "15 eV": 0.16, "20 eV": 0.548, "30 eV": 3.24, "50 eV": 7.09, "70 eV": 8.97, "100 eV": 10.0, "200 eV": 9.67, "500 eV": 6.61, "1000 eV": 4.27}, "its_peak": {"eV": 127, "Å²": 10.2}, "BEB_rate_coefficient_for_Maxwellian_electrons_m³_per_s": {"kT = 2 eV": {"value": 2.8e-17, "with_the_methods'_highest_and_lowest_ionisation_energies": [2.6e-17, 2.8e-17]}, "kT = 3 eV": {"value": 3.2e-16, "with_the_methods'_highest_and_lowest_ionisation_energies": [3e-16, 3.2e-16]}, "kT = 5 eV": {"value": 3.5e-15, "with_the_methods'_highest_and_lowest_ionisation_energies": [3.4e-15, 3.5e-15]}, "kT = 10 eV": {"value": 3.2e-14, "with_the_methods'_highest_and_lowest_ionisation_energies": [3.2e-14, 3.2e-14]}}, "on_G₀W₀'s_levels": {"G₀W₀_levels_[binding_eV,kinetic_eV,electrons,make-up]": [[11.0, 62.5, 1, "65% C 2p, 29% F 2p"], [14.5, 82.8, 2, "70% F 2p, 24% C 2p"], [16.0, 96.7, 4, "100% F 2p"], [16.4, 92.3, 7, "96% F 2p"], [16.8, 89.1, 3, "94% F 2p"], [17.6, 86.6, 7, "99% F 2p"], [17.9, 82.8, 4, "95% F 2p"], [18.8, 77.4, 1, "83% F 2p"], [20.5, 79.1, 2, "76% F 2p"], [21.0, 76.9, 5, "73% F 2p"], [21.5, 74.4, 3, "69% F 2p"], [21.7, 63.9, 2, "56% F 2p, 37% C 2p"], [23.2, 80.3, 2, "64% F 2p"], [24.9, 76.5, 2, "42% F 2p, 20% F 2s"], [26.7, 63.1, 1, "36% C 2s, 27% C 2p"], [27.3, 61.9, 1, "38% C 2s, 28% C 2p"], [39.0, 105.4, 8, "82% F 2s"], [40.3, 100.3, 2, "76% F 2s"], [40.4, 88.9, 4, "67% F 2s, 22% C 2s", "DFT's"], [286.3, 435.8, 6, "99% C 1s", "DFT's"], [675.6, 1012.8, 14, "100% F 1s", "DFT's"]], "BEB_cross_section_Å²": {"12 eV": 0.0321, "15 eV": 0.15, "20 eV": 1.22, "30 eV": 4.77, "50 eV": 9.16, "70 eV": 11.2, "100 eV": 12.2, "200 eV": 11.4, "500 eV": 7.69, "1000 eV": 4.93}, "its_peak": {"eV": 118, "Å²": 12.3}, "BEB_rate_coefficient_for_Maxwellian_electrons_m³_per_s": {"kT = 2 eV": 3.4e-17, "kT = 3 eV": 4.8e-16, "kT = 5 eV": 5.4e-15, "kT = 10 eV": 4.6e-14}, "agreement": "Its first level, at 11.04 eV, is 3% above ωB97M-V's vertical ionisation energy. Its peak is 20% above that on Hartree–Fock's levels, and its rate at kT = 3 eV is 51% above theirs."}, "in_ωB97M-V": {"dipole_moment_D": 0.49, "mean_polarisability_Å³": 6.56}, "atoms_in_ωB97X-D3(BJ)_Å": "F 0.000 0.000 0.000; C -0.033 -0.007 -1.336; F 1.018 -0.693 -1.787; F 0.092 1.267 -1.752; C -1.310 -0.631 -1.842; F -1.212 -1.306 -2.971; C -2.679 -0.067 -1.574; F -3.067 0.750 -2.568; F -2.685 0.627 -0.435; F -3.584 -1.049 -1.487", "run_times": ["ωB97X-D3(BJ) relaxations of a neutral species, with its vibrations, and its single points in four functionals and with spin–orbit coupling, and its ions at that structure, its Hartree–Fock orbitals and its dipole in small fields, in PySCF (10 atoms): 706 s on 8 vCPUs (AMD EPYC).", "ωB97X-D3(BJ) single points of a neutral and its cation, with the neutral's Hartree–Fock orbitals and G0W0 levels, in PySCF (10 atoms): 171 s on 8 vCPUs (AMD EPYC)."]}